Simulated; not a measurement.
{"defect": "O in place of As", "place": "9.4 Å into the In₀.₅Ga₀.₅As from interface 2, the lower As-terminated (001) face of In₀.₅Ga₀.₅As under Al₂O₃", "stack": "Al₂O₃ on As-terminated In₀.₅Ga₀.₅As(001)", "series": ["O on the As site of In₀.₅Ga₀.₅As in a stack of Al₂O₃ on As-terminated In₀.₅Ga₀.₅As(001), by its depth at interface 1, the upper As-terminated (001) face of In₀.₅Ga₀.₅As under Al₂O₃"], "model": "The clean cell has 247 atoms and is 11.8 × 11.7 Å in the plane. It repeats 20 Å of In₀.₅Ga₀.₅As and 12 Å of amorphous Al₂O₃, with no vacuum. The cell is a periodic stack of 20 Å of In₀.₅Ga₀.₅As(001), at its own r²SCAN lattice in the plane, and 12 Å of amorphous Al₂O₃, of about 3.2 g/cm³. The alloy is ordered, with In and Ga in alternate planes that are normal to the interface. The channel's two faces have 13 As–Al and 4 As–H bonds, and 4 As–As between their own atoms. The film has just enough oxygen to close every shell. The learned potentials NEP89 and PET-MAD melted the film and cooled it over about 110 ps, with restraints that kept the faces' chosen bonds, the layers and a small dipole, and kept it from crystallising. It was chosen from several such quenches for a clean gap and a weak field in the channel, in r²SCAN. r²SCAN made and undid 12 defects in it, to let it settle, and relaxed its atoms and its period. A real interface has many local structures, and this is only one model. Its faces' As was allowed to bond to the film's metal but not to O, which sets a large dipole. Seven As atoms there are threefold. In HSE06 the film's bands, and probably its defects' levels with them, lie 1.7 eV lower against the channel than on a cation-terminated (001) face, and the barrier for electrons is 1.1 eV in place of 2.8. Measured barriers are nearer the latter.", "method": "Plane-wave PAW DFT in our DFT code, with waves that fade out about a cutoff of 510 eV and end at 561, the one k-point (¼, ¼, ¼) and 0.01 eV of Gaussian smearing. The meta-GGA r²SCAN and the screened hybrid HSE06 each relaxed all the atoms, at a fixed lattice. The learned potential PET-MAD, which knows no charge, relaxed 88 starts near this site and proposed 24 forms. Rough neutral single points, and then the relaxed states' orbitals, suggested which charges could be stable with the Fermi level between about -0.2 and 1.2 eV on HSE06's scale below. No charge past ±4 was tried, nor past ±2 in a cell that differs from the clean one only by an O atom or an added H. r²SCAN relaxed the likeliest forms, and some that were built by rule, with the charge +1, 0 or −1. In each charge that it held, it also relaxed any new form among the lowest two that another learned potential found from those forms and 32 or more distortions. That search had two rounds, whose starts and forms are counted together, repeats included. The second had more and other distortions, and handed up to twice as many forms to r²SCAN. HSE06 relaxed the lowest of them and further starts, with the charge +1, 0 or −1. Each charge's lowest state was then solved again, in every functional, with a free spin and a search for lower electronic states. A charge counts only if it stays at the defect. Its periodic images are removed by this study's own solution of Komsa and Pasquarello's model, with a Gaussian charge and a fitted dipole between layers of calculated permittivity, lined up at the far atoms. As a check, HSE06 relaxed each state again in a cell of twice the area, without that search. A layer's band edges are calculated apart, in the same functional on a k-mesh, and lined up by the potential at its inner atoms. They are the bulk material's, and lack a thin layer's confinement, though a monolayer's are those of the lone sheet. A crystal's have r²SCAN's shift from spin–orbit coupling, which nothing else has, and a glass's lie in the tails of its bands. No energy has vibrations or temperature.", "known_errors": "Against 10 measured levels of dangling bonds at Si and SiC under SiO₂, HSE06 was 0.58 eV off on average (28% of the gap). That failed our check, as it did no better between like cases than predicting no change. On Si its +1/0 levels were on average 0.31 eV too low (28%), and its 0/−1 levels 0.13 eV too high (12%). On SiC those of a C adatom over a second-layer C, which may not be the measured centre, were 2.01 eV too high (62%). Against 46 measured levels of main-group defects in bulk crystals, placed in the middle of such stacks' channels, HSE06 gave a value for 43, and was 0.13 eV off on average (7% of the gap). That missed our marks, but beat predicting no change between like cases. Against 24 measured levels of transition metals placed likewise, HSE06 was 0.18 eV off on average (13% of the gap). That passed our check. Against 9 measured levels in insulators, which are less surely assigned, HSE06 gave a value for 7, and was 0.54 eV off on average (8% of the insulator's calculated gap), mostly too low. That missed our marks, but beat predicting no change between like cases. Against 36 measured valence offsets at insulators, HSE06 was 0.73 eV off on average (36% of their size), mostly too low. That missed our marks, but beat predicting no change between like cases. HSE06's isotropic hyperfine couplings were a median of 22% from 9 measured ones. That missed our marks, but beat predicting no change between like cases. This stack's HSE06 barrier for holes from In₀.₅Ga₀.₅As into amorphous Al₂O₃, as a mean over its interfaces, is 1.17 eV (44%) over one laboratory's measurement. This stack's HSE06 barrier for electrons from the valence edge of In₀.₅Ga₀.₅As into amorphous Al₂O₃, as a mean over its interfaces, is 1.76 eV (52%) under the median of 2 laboratories' measurements. A 4×4 k-mesh moved r²SCAN's formation energies of seven defects by up to 0.03 eV (about 1%) in a stack on Si that is 12 Å wide, and a Si vacancy's by 0.18 eV (about 5%) in one of 11 Å. The search for forms had one round unless the method says two, and it can miss a lower one, above all in a glass. After one round, a harder search put some charge over 0.1 eV lower in r²SCAN in 18 of 70 random defects, by 0.55 eV on average (19% of those formation energies) and up to 1.3. After two, a third round did so in 8 of 50 others, by 0.47 eV on average (23% of those formation energies) and up to 1.0. A state with fewer than two unpaired electrons had our DFT code's light search for lower electronic states, and its standard one lowered none of 180 such states. In 139 defects, VASP's r²SCAN levels on the same structures differed by 0.02 eV on average (0.8% of the first layer's HSE06 gap).", "notes": ["At a level outside the gap of In₀.₅Ga₀.₅As, one of the two charges would in time give its carrier to those bands. It stays at the defect here, since this thin cell's gap is wider or its own atoms hold it."], "conventions": "Edges, levels and orbitals count from each functional's own valence edge of In₀.₅Ga₀.₅As, where that layer comes nearest to the defect. A formation energy has the Fermi level there, and exchanges atoms with O₂ molecules and grey As. A solid element has its r²SCAN structure, with rVV10 for As, a dense k-mesh, and no spin unless it's Cr, Mn, Fe, Co or Ni. Atoms keep their numbers in the clean stack. The near atoms' places count from the defect's centre, with z across the layers. Each is at its periodic image nearest that, so a bond may cross the cell's edge. An IAO charge is an atom's charge in our DFT code's intrinsic atomic orbitals. A distortion includes any shift of whole layers against each other, which so small a cell can exaggerate.", "the_site_in_the_clean_stack_in_HSE06": {"atoms": [{"atom": "As51", "bonds_angstrom": ["Ga 2.481", "Ga 2.493", "In 2.621", "In 2.622"], "bond_angles_degrees": [105.2, 108.6, 108.9, 109.3, 110.9, 113.6], "iao_charge": -0.17}]}, "band_edges_eV": {"HSE06": {"In₀.₅Ga₀.₅As": {"valence": 0.0, "conduction": 0.52}, "amorphous Al₂O₃": {"valence": -3.59, "conduction": 1.85}}, "HISS": {"In₀.₅Ga₀.₅As": {"valence": 0.0, "conduction": 0.84}, "amorphous Al₂O₃": {"valence": -4.2, "conduction": 2.31}}, "TASK": {"In₀.₅Ga₀.₅As": {"valence": 0.0, "conduction": 0.83}, "amorphous Al₂O₃": {"valence": -3.32, "conduction": 2.79}}, "r²SCAN": {"In₀.₅Ga₀.₅As": {"valence": 0.0, "conduction": 0.19}, "amorphous Al₂O₃": {"valence": -2.95, "conduction": 1.42}}, "G₀W₀ from HSE06, in the bulk crystal, on HSE06's scale, with no like correction to the defect's levels": {"known_error": "G₀W₀'s edges aren't shown to be better than the hybrids'. It has no vertex terms or vibrations, its gap of Si is 1.41 eV, or 26% over the 1.12 measured at room temperature, and a start from r²SCAN made seven crystals' gaps 6 to 15% narrower.", "In₀.₅Ga₀.₅As": {"valence": -0.53, "conduction": 0.14}}}, "lowest held charges as the Fermi level rises through the gap of In₀.₅Ga₀.₅As": {"HSE06": ["+1"], "HISS": ["+1"], "TASK": ["+1", "−1"], "r²SCAN": ["+1"]}, "charge_transition_levels": [{"charges": "+1/0", "eV": {"HSE06": 0.87, "HISS": 1.07, "TASK": 0.8, "r²SCAN": 0.58}, "against In₀.₅Ga₀.₅As": {"over the conduction edge": ["HSE06", "HISS", "r²SCAN"], "in the gap": ["TASK"]}, "in_HSE06": {"both_charges_can_be_the_lowest": false, "mass_weighted_distortion_angstrom_root_u": 5.2, "from the edges of In₀.₅Ga₀.₅As, eV": {"over_valence": 0.87, "under_conduction": -0.35}, "from the edges of amorphous Al₂O₃, eV": {"over_valence": 4.46, "under_conduction": 0.98}, "at the fixed atoms of charge 0": {"vertical_level_eV": 0.37, "relaxation_energy_eV": 0.5}, "eV in a cell of twice the area": 0.85}}, {"charges": "+1/−1", "eV": {"HSE06": 0.72, "HISS": 0.93, "TASK": 0.61, "r²SCAN": 0.47}, "against In₀.₅Ga₀.₅As": {"over the conduction edge": ["HSE06", "HISS", "r²SCAN"], "in the gap": ["TASK"]}, "in_HSE06": {"both_charges_can_be_the_lowest": true, "mass_weighted_distortion_angstrom_root_u": 15.0, "note": "The two charges differ in their bonds, so the distortion and any relaxation energy include that rebonding, which may have a barrier.", "from the edges of In₀.₅Ga₀.₅As, eV": {"over_valence": 0.72, "under_conduction": -0.2}, "from the edges of amorphous Al₂O₃, eV": {"over_valence": 4.31, "under_conduction": 1.13}, "eV in a cell of twice the area": 0.71}}, {"charges": "0/−1", "eV": {"HSE06": 0.58, "HISS": 0.79, "TASK": 0.42, "r²SCAN": 0.35}, "against In₀.₅Ga₀.₅As": {"over the conduction edge": ["HSE06", "r²SCAN"], "in the gap": ["HISS", "TASK"]}, "in_HSE06": {"both_charges_can_be_the_lowest": false, "mass_weighted_distortion_angstrom_root_u": 12.6, "note": "The two charges differ in their bonds, so the distortion and any relaxation energy include that rebonding, which may have a barrier.", "from the edges of In₀.₅Ga₀.₅As, eV": {"over_valence": 0.58, "under_conduction": -0.06}, "from the edges of amorphous Al₂O₃, eV": {"over_valence": 4.17, "under_conduction": 1.27}, "eV in a cell of twice the area": 0.57}}], "U = E(q+1) + E(q−1) − 2E(q), in eV, by q": {"0": {"HSE06": -0.29, "HISS": -0.27, "TASK": -0.39, "r²SCAN": -0.23}}, "charge_states": [{"charge": "+1", "formation_energy_eV": {"HSE06": -1.04, "HISS": -1.02, "r²SCAN": -1.07}, "in_HSE06": {"net_spin_moment_mu_B": 0, "atoms": [{"atom": "O248", "bonds_angstrom": {"Ga42": 1.93, "In57": 2.199, "In43": 2.21}, "bond_angles_degrees": [112.8, 120.2, 120.2], "iao_charge": -0.78}], "new_bonds_angstrom": {"Ga42–O248": 1.93, "In43–O248": 2.21, "In57–O248": 2.2}, "largest_move_of_a_host_atom_angstrom": {"within 5 Å": 0.61, "beyond": 0.13}, "included_correction_for_periodic_images_eV": 0.05, "near_atoms_angstrom": {"O248": [-0.01, -0.05, 0.05], "Ga42": [1.35, 0.92, -0.92], "In57": [-1.15, 0.94, 1.65], "In43": [-1.15, -1.66, -0.95], "As33": [0.27, 2.48, -2.51], "As36": [2.91, -0.43, -2.37], "As40": [-2.9, -0.36, -2.42], "As50": [2.96, 2.35, 0.46], "As54": [-2.87, 2.48, 0.41], "Ga60": [2.0, -2.37, 2.3], "As35": [0.37, -3.31, -2.35], "As65": [0.32, 2.41, 3.28], "As72": [-2.72, -0.45, 3.3], "In41": [-1.3, 3.97, -1.06], "As56": [-2.79, -3.3, 0.45], "In25": [-1.39, 1.07, -4.0], "Ga46": [-4.29, 1.09, -1.04]}}, "change of HSE06's formation energy in a cell of twice the area, eV": 0.05, "higher_forms_without_the_electronic_search": {"r²SCAN": [{"eV_higher": 0.14, "net_spin_moment_mu_B": 0, "new_bonds_angstrom": {"In43–O248": 2.2, "In57–O248": 2.22, "Ga60–O248": 1.94}}, {"eV_higher": 0.39, "net_spin_moment_mu_B": 0, "new_bonds_angstrom": {"Ga42–O248": 2.0, "In43–O248": 2.31, "Ga60–O248": 2.0}}, {"eV_higher": 0.43, "net_spin_moment_mu_B": 0, "new_bonds_angstrom": {"Ga42–O248": 2.01, "In57–O248": 2.35, "Ga60–O248": 2.04}}]}}, {"charge": "0", "formation_energy_eV": {"HSE06": -0.17, "HISS": 0.04, "r²SCAN": -0.49}, "in_HSE06": {"net_spin_moment_mu_B": 1, "atoms": [{"atom": "O248", "bonds_angstrom": {"Ga42": 1.916, "In43": 2.194, "In57": 2.194}, "bond_angles_degrees": [111.7, 122.1, 122.6], "iao_charge": -0.77}, {"atom": "Ga60", "bonds_angstrom": {"As67": 2.467, "As52": 2.477, "As68": 2.487}, "bond_angles_degrees": [108.9, 110.5, 110.8], "iao_charge": 0.05, "iao_charge_in_the_clean_stack": 0.11}], "new_bonds_angstrom": {"Ga42–O248": 1.92, "In43–O248": 2.19, "In57–O248": 2.19}, "largest_move_of_a_host_atom_angstrom": {"within 5 Å": 0.35, "beyond": 0.13}, "hirshfeld_spins": {"Ga60": 0.34, "As67": 0.06, "As52": 0.05, "As68": 0.05}, "hyperfine_couplings_MHz": [{"atom": "Ga60", "isotope": "Ga-69", "isotropic": 1475.4, "principal_values": [1405.1, 1406.9, 1614.1]}, {"atom": "In57", "isotope": "In-115", "isotropic": 171.7, "principal_values": [164.1, 168.1, 183.0]}, {"atom": "As67", "isotope": "As-75", "isotropic": 154.4, "principal_values": [136.9, 144.1, 182.1]}, {"atom": "As52", "isotope": "As-75", "isotropic": 95.4, "principal_values": [80.5, 85.0, 120.6]}], "localised_orbitals": [{"eV": 0.39, "spin": "up", "filling": 1.0, "share_on_the_near_atoms": 0.48, "largest_shares": {"Ga60": 0.28, "O248": 0.06, "As67": 0.06, "As52": 0.06}}], "included_correction_for_periodic_images_eV": 0.0, "near_atoms_angstrom": {"O248": [0.0, 0.0, 0.0], "Ga42": [1.38, 0.94, -0.94], "In43": [-1.1, -1.68, -0.89], "In57": [-1.11, 0.9, 1.67], "Ga60": [1.64, -2.09, 2.02], "As33": [0.28, 2.49, -2.52], "As40": [-2.87, -0.39, -2.39], "As54": [-2.84, 2.46, 0.43], "As36": [2.93, -0.43, -2.37], "As50": [2.97, 2.37, 0.47], "As35": [0.39, -3.32, -2.35], "As65": [0.33, 2.42, 3.29], "In41": [-1.29, 3.96, -1.03], "As72": [-2.72, -0.45, 3.31], "In25": [-1.38, 1.06, -3.97], "As56": [-2.78, -3.31, 0.46], "Ga46": [-4.27, 1.08, -1.02], "As52": [3.05, -3.44, 0.49], "As68": [3.1, -0.61, 3.37], "As67": [0.29, -3.55, 3.48]}}, "change of HSE06's formation energy in a cell of twice the area, eV": 0.03}, {"charge": "−1", "formation_energy_eV": {"HSE06": 0.41, "HISS": 0.84, "r²SCAN": -0.14}, "in_HSE06": {"net_spin_moment_mu_B": 0, "atoms": [{"atom": "O248", "bonds_angstrom": {"Ga42": 1.88, "In57": 2.151, "In43": 2.201}, "bond_angles_degrees": [107.7, 121.8, 129.9], "iao_charge": -0.8}, {"atom": "As40", "bonds_angstrom": {"Ga46": 2.429, "Ga32": 2.448, "In25": 2.596}, "bond_angles_degrees": [100.7, 102.4, 102.6], "iao_charge": -0.21, "iao_charge_in_the_clean_stack": -0.17}, {"atom": "In43", "bonds_angstrom": {"O248": 2.201, "As35": 2.709, "Ga60": 2.765, "As56": 2.783}, "bond_angles_degrees": [86.1, 98.6, 106.4, 109.5, 122.1, 130.7], "iao_charge": 0.41, "iao_charge_in_the_clean_stack": 0.25}], "new_bonds_angstrom": {"Ga42–O248": 1.88, "In43–Ga60": 2.77, "In43–O248": 2.2, "In57–O248": 2.15}, "broken_bonds_angstrom": {"As40–In43": 3.31}, "largest_move_of_a_host_atom_angstrom": {"within 5 Å": 1.17, "beyond": 0.22}, "included_correction_for_periodic_images_eV": 0.03, "near_atoms_angstrom": {"O248": [0.02, 0.29, 0.02], "In43": [-0.43, -1.85, -0.18], "Ga42": [1.41, 1.11, -0.95], "In57": [-1.15, 1.06, 1.66], "Ga60": [1.44, -2.24, 1.82], "As40": [-2.72, -0.56, -2.19], "As33": [0.27, 2.54, -2.58], "As36": [2.93, -0.39, -2.34], "As54": [-2.9, 2.5, 0.38], "As50": [3.02, 2.43, 0.47], "As35": [0.41, -3.3, -2.3], "As65": [0.33, 2.46, 3.31], "In25": [-1.44, 0.98, -3.85], "As72": [-2.7, -0.44, 3.28], "As56": [-2.74, -3.28, 0.42], "In41": [-1.28, 3.99, -1.04], "Ga46": [-4.22, 1.0, -1.09], "Ga32": [-4.21, -1.75, -3.73]}}, "change of HSE06's formation energy in a cell of twice the area, eV": 0.03, "higher_forms_without_the_electronic_search": {"HSE06": [{"eV_higher": 0.05, "net_spin_moment_mu_B": 0, "new_bonds_angstrom": {"Ga42–O248": 1.87, "In43–In57": 2.94, "Ga60–O248": 1.87}}], "r²SCAN": [{"eV_higher": 0.09, "net_spin_moment_mu_B": 0, "new_bonds_angstrom": {"Ga42–O248": 1.88, "In43–In57": 2.94, "Ga60–O248": 1.88}}, {"eV_higher": 0.12, "net_spin_moment_mu_B": 0, "new_bonds_angstrom": {"Ga42–In57": 2.86, "In43–O248": 2.15, "In57–O248": 2.24, "Ga60–O248": 1.87}}]}}], "to_add_to_HSE06's_formation_energies_eV": {"with O from amorphous Al₂O₃ that is in equilibrium with the element Al": 5.0}, "agreement_of_the_functionals": {"formation_energies_of_one_sign": "1 of 3"}, "run_times": ["r²SCAN relaxation in our DFT code, 13 runs (247 atoms): 160 to 1,094 s each on 16 vCPUs (AMD EPYC, AMD EPYC 9755, Intel Xeon).", "search of the defect's forms with the learned potential PET-MAD, 2 runs (247 atoms): 259 to 329 s each on 16 vCPUs (AMD EPYC, Intel Xeon).", "r²SCAN single point with a search for lower states in our DFT code, 4 runs (247 atoms): 108 to 178 s each on 32 vCPUs (AMD EPYC).", "r²SCAN rough single points on the proposed forms in our DFT code, 6 runs (247 atoms): 183 to 311 s each on 16 vCPUs (AMD EPYC, Intel Xeon, Intel Xeon 6975P-C).", "relaxations with a learned potential, and not DFT, 6 runs (247 atoms): 5 to 12 s each on one shared H100.", "HSE06 relaxation in our DFT code, 5 runs (247 atoms): 275 to 777 s each on 32 vCPUs (AMD EPYC, Intel Xeon).", "HSE06 single point with a search for lower states in our DFT code (247 atoms): 54 s on one H200.", "HSE06 relaxation in our DFT code, 4 runs (247 to 494 atoms): 58 to 113 s each on one H100.", "HSE06 single point with a search for lower states in our DFT code, 4 runs (247 atoms): 54 to 57 s each on one H100.", "HISS single point with a search for lower states in our DFT code, 3 runs (247 atoms): 80 to 101 s each on one H100.", "HISS single point with a search for lower states in our DFT code (247 atoms): 81 s on one H200.", "TASK single point with a search for lower states in our DFT code, 3 runs (247 atoms): 17 to 18 s each on one H100.", "TASK single point with a search for lower states in our DFT code (247 atoms): 102 s on 32 vCPUs (AMD EPYC).", "r²SCAN relaxation in our DFT code (247 atoms): 20 s on one H100.", "HSE06 relaxation in our DFT code (494 atoms): 60 s on one H200."]}